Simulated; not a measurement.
{"formula": "Pt2SnSb", "space_group": "Pmma", "property": "Mössbauer parameters", "of": {"nucleus": "119Sn"}, "method": {"name": "r²SCAN", "program": "dft", "known_error": "In our tests its isomer shifts missed 27 measured ones by 0.12 mm/s on average, and its splittings were typically a quarter off, and too large for tin(II)."}, "notes": ["The parameters are for atoms at rest. Velocities are for the γ ray of 23.87 keV. The splitting has the sign of eQVzz, for the excited level's tabulated quadrupole moment Q of −132 mb (Stone, IAEA, INDC(NDS)-0833, 2021).", "The isomer shift is against CaSnO₃ or SnO₂, from the density at the nucleus by a straight line that is fitted to the measured shifts of 27 sites. How well it ranks similar crystals hasn't been tested.", "Spin–orbit coupling is left out, which can move the gradients at and beside Pt, Sn and Sb. In our tests it moved some heavy elements' by next to nothing, and Bi's in Bi₂Se₃ by over half."], "values": {"sites": {"Sn": {"isomer_shift_mm_per_s": 1.81, "quadrupole_splitting_mm_per_s": -0.54, "Vzz_1e21_V_per_m2": 6.43, "asymmetry": 0.24, "Vzz_axis": "along a"}}}, "structure": {"cell": {"a": 5.496, "b": 4.154, "c": 7.201}, "sites": [["Pt", "2a", 0, 0, 0], ["Pt", "2d", 0, 0.5, 0.5], ["Sn", "2e", 0.25, 0, 0.3351], ["Sb", "2f", 0.25, 0.5, 0.831]], "relaxed_in": "r²SCAN", "starting_structure": "a calculated one from the Open Quantum Materials Database"}, "ground_state": {"method": "r²SCAN", "program": "dft", "energy_above_hull_meV_per_atom": 11, "magnetic_order": "none"}, "notes_on_the_results": {"notes": ["By Löwdin's projections, Sn's valence shell holds 1.53 s and 2.61 p electrons, of which the p orbital along the axis of Vzz holds 0.83 electrons, and the two across it 0.89 each on average. These counts move charge from anions to cations, so they compare only between sites with like neighbours, and to about 0.03 electron. In our tests an imbalance of under 0.2 electron followed the gradient poorly. In a few test crystals an s electron was worth about +3.6 mm/s of shift, and a p electron −0.4.", "The remaining notes are on the crystal's structure and ground state.", "The crystal lies 11 meV per atom above another structure of this formula, one from OQMD in space group P-6m2."]}, "run_times": {"this_property": ["r²SCAN single point with electric field gradients, 2 runs (8 atoms): 11 s (1,134 k-points) and 21 s (2,464 k-points) on 16 vCPUs (AMD EPYC).", "r²SCAN single point (8 atoms, 540 k-points): 35 s on 4 vCPUs (AMD EPYC).", "Together these used 11 vCPU-minutes."]}}